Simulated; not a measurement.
{"formula": "Sr6CaZr(BO3)6", "space_group": "R-3", "property": "surface energy and band edges", "of": {"face": "(1 0 -1 1)", "terminations": ["O, with B at 0.23 Å beneath it as cut", "Sr, with 2 O at 0.28 Å beneath it as cut"]}, "method": {"name": "r²SCAN on a slab, with HSE06 for the band edges that are marked so", "program": "dft", "known_error": "In our tests on ten faces, ionisation energies were on average 0.4 eV off in HSE06 and 0.8 in r²SCAN, and up to 1.1 and 1.7 too low (MgO), and seven faces' affinities 0.3 and 0.4 eV off on average, and up to 0.9 and 1.2; the surface energy is untested."}, "notes": ["The band edges are the crystal's own, and leave out the face's states in the gap, which either side may hold.", "The cut breaks 13.8 Sr–O (2.48 to 2.93 Å), 3.4 Ca–O (2.37 Å) and 1.7 B–O (1.41 Å) bonds per nm², for the two new faces together.", "The slab's two sides differ, so its energy and stress are their means, and any pair of numbers is in the order of the terminations.", "The slab is bare and stoichiometric. A learned potential (PET-OMat) chose its cut and starting positions, from which r²SCAN relaxed it, with its middle held. A reconstruction may have been missed.", "The remaining notes are on the crystal's structure and ground state.", "The gap in r²SCAN is typically 20 to 30% too narrow, by our tests."], "caution": "Some of these results are doubtful; see the notes after them.", "structure": {"cell": {"a": 12.298, "c": 9.349}, "sites": [["Sr", "18f", 0.0365, 0.4664, 0.3133], ["Ca", "3a", 0, 0, 0], ["Zr", "3b", 0, 0, 0.5], ["B", "18f", 0.0598, 0.1968, 0.2371], ["O", "18f", 0.006, 0.264, 0.1906], ["O", "18f", 0.0353, 0.8673, 0.1531], ["O", "18f", 0.0449, 0.1601, 0.3819]], "relaxed_in": "r²SCAN", "starting_structure": "a calculated one from the Materials Cloud three-dimensional crystals database, as copied in the data set Massive Atomic Diversity", "slab": {"atoms": 96, "thickness_A": 21.1, "surface_cell": {"a": 7.75, "b": 7.75, "gamma": 104.9}}}, "values": {"mean_surface_energy_J_per_m2": 1.01, "ionisation_energy_eV": [6.83, 4.84], "electron_affinity_eV": [1.96, -0.02], "ionisation_energy_hse06_eV": [7.67, 5.66], "electron_affinity_hse06_eV": [1.59, -0.42], "filled_surface_states_above_valence_top_eV": 0.67, "mean_tensile_surface_stress_averaged_over_directions_N_per_m": -0.1, "outer_atoms_move_out_from_slab_middle_A": [{"O": -0.24}, {"Sr": -0.26}]}, "ground_state": {"method": "r²SCAN", "program": "dft", "energy_above_hull_meV_per_atom": 0, "magnetic_order": "none"}, "notes_on_the_results": {"notes": ["Relaxing moves O atoms by up to 1.4 Å, so the values are of a face that has rearranged, and may no longer end as it was cut.", "The slab's lowest empty level lies 0.6 eV below the crystal's conduction band. It isn't counted as a state of the face, since it is bound by under 0.7 eV, if at all, and so probably spreads into the vacuum."]}, "run_times": {"this_property": ["The learned potential PET-OMat, first guess at the structure, which DFT may not use (32 atoms): 16 s on 4 vCPUs (AMD EPYC).", "The learned potential PET-OMat, screening and relaxations of candidate slabs, 4 runs: from 7.3 min (at most 128 atoms, 1 face) to 20 min (at most 128 atoms, 12 faces) on 16 vCPUs (AMD EPYC), summing to 46 min.", "r²SCAN relaxation in a fixed cell, 6 runs (cell with vacuum): from 47 s (64 atoms, 6 k-points, 11 steps) to 3.7 min (192 atoms, 4 k-points, 7 steps) on 16 vCPUs (AMD EPYC), summing to 11 min.", "r²SCAN single point, 9 runs (cell with vacuum): from 20 s (64 atoms, 4 k-points) to 1.9 min (192 atoms, 6 k-points) on 16 vCPUs (AMD EPYC), summing to 8.0 min.", "r²SCAN single point, 3 runs (32 atoms): from 15 s (36 k-points) to 32 s (48 k-points) on 4 vCPUs (AMD EPYC), summing to 64 s.", "r²SCAN single point with band energies, 2 runs (cell with vacuum): 91 s (96 atoms, 9 k-points, bands at 17 k-points) and 4.4 min (192 atoms, 6 k-points, bands at 14 k-points) on 16 vCPUs (AMD EPYC).", "r²SCAN single point with band energies (32 atoms, 3×3×3 k-mesh, bands at 1 k-point): 8 s on 4 vCPUs (AMD EPYC).", "HSE06 single point with band energies (32 atoms, 3×3×3 k-mesh, bands at 1 k-point): 37 s on 16 vCPUs (AMD EPYC).", "HSE06 single point, 3 runs (cell with vacuum): from 65 s (64 atoms, 4 k-points) to 2.5 min (128 atoms, 2 k-points) on 16 vCPUs (AMD EPYC), summing to 4.9 min.", "r²SCAN single point with band energies (96 atoms, 9 k-points, bands at 20 k-points, cell with vacuum): 1.8 min on 16 vCPUs (AMD EPYC).", "r²SCAN single point (64 atoms, 4 k-points, cell with vacuum): 18 s on 16 vCPUs (AMD EPYC).", "Together these used 21 vCPU-hours.", "These runs were for 3 cuts of its faces together."]}}